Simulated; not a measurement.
{"formula": "Ce3HfO7", "space_group": "Cmcm", "property": "relaxed structure and formation energy", "method": {"name": "r²SCAN+U (U = 1 eV on Ce)", "program": "dft", "known_error": "On oxides and halides of Ce and uranium in our tests, it missed measured formation enthalpies by 0.04 eV per atom on average."}, "notes": ["A learned potential took the relaxation's first steps, and DFT finished it. No distortion of lower symmetry was looked for, except any that an order of spins or orbitals brings, so the crystal may be unstable against one.", "The values with spin–orbit coupling rest on a further run, with no atom moved and the spins started along c. All the others leave it out.", "The hull is built from a list of measured and predicted phases of these elements, in the same method. Most of those were relaxed by a learned potential and then loosely by DFT, which in a few left the potential's cell as it was.", "The energies of the metals with a U, and of O₂, F₂ and Cl₂, each have a shift that is fitted to measured formation enthalpies.", "The states at the Fermi level are averaged over about 0.1 eV.", "A label such as Ce1 counts that element's sites, in the structure's order.", "The formation energy is relative to Ce's fitted energy, hcp Hf and O₂'s fitted energy.", "Our list of phases has no other structure of this formula, so none was compared.", "The electrons with a U may settle in several states, and this is the lowest that a search found in this cell. The moment on Ce is the spin alone, without the orbital moment, which opposes the spin and is usually larger.", "The formation energy isn't corrected for spin–orbit coupling.", "r²SCAN+U can choose the wrong magnetic order, or give one to a crystal that really has none."], "caution": "Some of these results are doubtful; see the notes after them.", "values": {"formation_energy_eV_per_atom": -3.869, "energy_above_hull_meV_per_atom": 7, "band_gap_eV": 0.0, "states_at_fermi_level_per_eV_per_atom": 1.13, "unenhanced_sommerfeld_coefficient_mJ_per_K2_per_mol_of_atoms": 2.67, "density_g_per_cm3": 7.34, "volume_Å3_per_atom": 14.61, "magnetic_order": "ferromagnetic", "kind_of_order_is_decided_in_this_method": false, "net_moment_μB_per_formula_unit": 2.0, "band_gap_with_spin_orbit_eV": 0.0, "states_at_fermi_level_with_spin_orbit_per_eV_per_atom": 1.14, "dimensions_of_bonding": 3, "is_polar": false, "nearest_neighbours_Å": {"Hf–O": 2.08, "Ce–O": 2.26}, "neighbours": {"Ce1": "8 O (2 at 2.39, 2 at 2.44 and 4 at 2.66 Å) [CeO₈ cube]", "Ce2": "7 O at 2.26 to 2.52 Å", "Hf": "6 O (2 at 2.08 and 4 at 2.09 Å) [HfO₆ octahedron, angles 82 to 98°]", "O1 and O3": "4 Ce at 2.26 to 2.44 Å", "O2": "2 Hf at 2.08 Å (135° apart) and 2 Ce at 2.52 Å", "O4": "1 Hf at 2.09 Å and 3 Ce (1 at 2.31, 1 at 2.48 and 1 at 2.66 Å)"}, "shortest_distances_of_other_pairs_Å": {"Ce–Ce": 3.6, "Ce–Hf": 3.67, "Hf–Hf": 3.85}, "lowest_mixture_of_other_formulas": [{"formula": "Ce6HfO12", "space_group": "R-3", "share_of_atoms": 0.576, "formation_energy_eV_per_atom": -3.857, "structure_is_from": "Alexandria"}, {"formula": "Ce2Hf2O7", "space_group": "Fd-3m", "share_of_atoms": 0.333, "formation_energy_eV_per_atom": -3.937, "structure_is_by_analogy": true}, {"formula": "CeO2", "space_group": "Fm-3m", "share_of_atoms": 0.091, "formation_energy_eV_per_atom": -3.768, "structure_is_from": "the Materials Project"}], "energy_above_that_mixture_meV_per_atom": 7}, "structure": {"cell": {"a": 7.692, "b": 10.851, "c": 7.702}, "sites": [["Ce", "4a", 0, 0, 0], ["Ce", "8g", 0.2342, 0.2648, 0.25], ["Hf", "4b", 0, 0.5, 0], ["O", "4c", 0, 0.1382, 0.25], ["O", "4c", 0, 0.427, 0.25], ["O", "4c", 0, 0.8689, 0.25], ["O", "16h", 0.2047, 0.3746, 0.5312]], "relaxed_in": "r²SCAN+U (U = 1 eV on Ce)", "before_relaxation": {"source": "a calculated one from the Alexandria database", "space_group": "Cmcm", "cell": {"a": 7.686, "b": 10.882, "c": 7.715}, "sites": [["Ce", "4a", 0, 0, 0], ["Ce", "8g", 0.2344, 0.2644, 0.25], ["Hf", "4b", 0, 0.5, 0], ["O", "4c", 0, 0.1358, 0.25], ["O", "4c", 0, 0.4271, 0.25], ["O", "4c", 0, 0.871, 0.25], ["O", "16h", 0.2061, 0.3748, 0.5306]]}}, "notes_on_the_results": {"notes": ["Through its 8 O, Ce1 shares edges with 10 Ce and 2 Hf. Through its 7 O, Ce2 shares edges with 7 Ce and 2 Hf, and corners with 1 Ce and 2 Hf. Through its 6 O, Hf shares edges with 6 Ce, and corners with 4 Ce and 2 Hf (Hf–O–Hf 135°).", "The relaxed crystal is itself among the listed phases, one from Alexandria.", "The magnetic order is undecided, since the lowest states are too close to rank with confidence.", "Occupations of the f shells' natural orbitals, out of 1 for each spin, with U = 1 eV on Ce: Ce1, majority 0.89, 0.06, 0.03, 0.02, 0.01 × 3 and minority 0.04, 0.02, 0.01 × 5; Ce2, majority 0.55, 0.08, 0.05, 0.04, 0.02 × 3 and minority 0.07, 0.04 × 2, 0.02 × 2, 0.01 × 2.", "Any gap is under 0.05 eV. Its Fermi level lies less than 0.1 eV below a gap of about 1.1 eV, with 2 holes between them for every 22 atoms.", "The crystal comes out as a metal with its U, which suits insulators: a U favours moments, and an order of charges or orbitals that would open a gap can be missed."]}, "run_times": {"relaxation_and_ground_state": ["The learned potential PET-MAD, first guess at the structure, which DFT may not use (22 atoms): 13 s on 4 vCPUs (AMD EPYC).", "r²SCAN+U single point, with its SCF unconverged (22 atoms, 36 k-points, spin-polarised): 2.6 min on 4 vCPUs (AMD EPYC).", "r²SCAN+U single point, 18 runs (spin-polarised): from 64 s (22 atoms, 108 k-points, light settings) to 31 min (44 atoms, 54 k-points, light settings) on 16 vCPUs, summing to 2.0 h.", "r²SCAN+U single point, 4 runs (22 atoms): from 47 s (16 k-points, spin-polarised, light settings) to 96 s (90 k-points, light settings) on 4 vCPUs, summing to 5.3 min.", "r²SCAN+U search for the lowest filling of the orbitals, 2 runs (22 atoms, 8 k-points, spin-polarised, light settings): 73 s to 8.8 min each on 4 vCPUs.", "r²SCAN+U relaxation (22 atoms, 128 k-points, spin-polarised, 7 steps): 12 min on 16 vCPUs (Intel Xeon).", "r²SCAN+U single point with band energies, 2 runs (22 atoms, 300 k-points, spin-polarised): 2.6 min (bands at 15 k-points) and 5.3 min (bands at 140 k-points) on 16 vCPUs.", "r²SCAN+U single point with density of states (22 atoms, 64 k-points, 512-point k-mesh for the density of states, spin-polarised): 1.7 min on 16 vCPUs (Intel Xeon).", "r²SCAN+U+SOC single point with density of states (22 atoms, 64 k-points, 512-point k-mesh for the density of states): 20 min on 16 vCPUs (Intel Xeon).", "Together these used 43 vCPU-hours."]}}